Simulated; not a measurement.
{"formula": "Cs2MgGe3Se8", "space_group": "P2_12_12_1", "property": "relaxed structure and ground state", "method": {"name": "LAK", "program": "VASP 6.6.1", "in_general": "The crystal is relaxed with density functional theory in VASP, a plane-wave PAW code, using LAK, a meta-GGA functional, with spin. DFT starts from a learned potential's guess (PET-MAD or PET-OMat) where that lies near the starting structure, and from the starting structure too where the guess goes far. A few collinear magnetic orders are tried wherever a moment survives, and the relaxation keeps the starting symmetry unless such an order lowers it. All this is at 0 K, for perfectly ordered crystals, without zero-point energy, spin–orbit coupling, a Hubbard U or long-range dispersion forces. VASP gives the energies, forces and stresses, and our own optimiser moves the atoms and the cell, with the stress corrected for the finite cutoff."}, "structure": {"cell": {"a": 7.801, "b": 13.087, "c": 18.17}, "sites": [["Cs", "4a", 0.2246, 0.1936, 0.3486], ["Cs", "4a", 0.2454, 0.1278, 0.9456], ["Mg", "4a", 0.0133, -0.0011, 0.652], ["Ge", "4a", 0.0132, 0.5266, 0.3458], ["Ge", "4a", 0.2324, 0.5506, 0.6774], ["Ge", "4a", 0.2435, 0.5573, 0.0173], ["Se", "4a", -0.0022, 0.4066, 0.4496], ["Se", "4a", 0.0034, 0.9168, 0.2636], ["Se", "4a", 0.0071, 0.1193, 0.7649], ["Se", "4a", 0.0118, 0.1146, 0.5352], ["Se", "4a", 0.2142, 0.3728, 0.6388], ["Se", "4a", 0.234, 0.1286, 0.1513], ["Se", "4a", 0.2383, 0.3792, 0.0545], ["Se", "4a", 0.2402, 0.3723, 0.8441]], "relaxed_in": "LAK", "starting_structure": "a measured one from the Crystallography Open Database", "before_relaxation": {"space_group": "P2_12_12_1", "cell": {"a": 7.663, "b": 12.724, "c": 17.772}, "sites": [["Cs", "4a", 0.2306, 0.1874, 0.3483], ["Cs", "4a", 0.2442, 0.1261, 0.9462], ["Mg", "4a", 0.0193, 0.001, 0.6524], ["Ge", "4a", 0.0168, 0.5255, 0.3467], ["Ge", "4a", 0.235, 0.5501, 0.6776], ["Ge", "4a", 0.2399, 0.56, 0.017], ["Se", "4a", 0, 0.4027, 0.4497], ["Se", "4a", 0.0038, 0.9127, 0.2622], ["Se", "4a", 0.0089, 0.1212, 0.7677], ["Se", "4a", 0.0154, 0.1207, 0.5353], ["Se", "4a", 0.221, 0.3694, 0.6402], ["Se", "4a", 0.2285, 0.1313, 0.1501], ["Se", "4a", 0.2341, 0.3796, 0.053], ["Se", "4a", 0.2365, 0.3719, 0.8435]]}}, "values": {"volume_Å3_per_atom": 33.12, "density_g_per_cm3": 4.08, "formation_energy_eV_per_atom": -0.83, "band_gap_eV": 2.05, "least_direct_gap_eV": 2.05, "magnetic_order": "none"}, "measured": ["Measured at an unlisted temperature: a = 7.663 Å, b = 12.724 Å and c = 17.772 Å (Morris et al., Chemistry of Materials, 2013; COD 4001805). The relaxed volume is 7.0% larger. In the measured cell, the relaxed fractional coordinates put every atom within 0.10 Å of its measured place."], "notes_on_the_results": {"notes": ["Relaxed Cs₂MgGe₃Se₈: space group P2_12_12_1, 56 atoms in the primitive cell, 33.12 Å³ per atom, 4.08 g/cm³", "Neighbours: Cs1 has 10 Se at 3.69 to 4.44 Å [1 more Se at 4.84 Å]. Cs2 has 9 Se at 3.69 to 4.04 Å. Mg has 4 Se (2 at 2.58, 1 at 2.59 and 1 at 2.61 Å) [MgSe₄ tetrahedron, angles 100 to 114°]. Ge1, Ge2 and Ge3 have 4 Se at 2.32 to 2.46 Å [GeSe₄ tetrahedron, angles 96 to 117°]. Se1 has 2 Ge at 2.41 and 2.46 Å (103° apart) and 3 Cs (1 at 3.78, 1 at 3.95 and 1 at 4.44 Å). Se2 and Se7 have 2 Ge at 2.41 to 2.46 Å (84 to 102° apart) and 3 Cs at 3.84 to 4.30 Å. Se3 and Se6 have 1 Ge at 2.32 to 2.35 Å, 1 Mg at 2.58 to 2.59 Å and 2 Cs at 3.69 to 3.89 Å. Se4 has 1 Ge at 2.33 Å, 1 Mg at 2.61 Å and 3 Cs (1 at 3.91, 1 at 3.97 and 1 at 4.04 Å). Se5 has 2 Ge at 2.41 and 2.44 Å (84° apart) and 2 Cs at 3.92 and 4.08 Å. Se8 has 1 Ge at 2.34 Å, 1 Mg at 2.58 Å and 1 Cs at 3.69 Å. The shortest Ge–Ge distance is 3.24 Å and Mg–Ge 3.71 Å.", "Formation energy: −0.830 eV per atom, from bcc Cs (space group Im-3m), hcp Mg (space group P6_3/mmc), Ge (space group Fd-3m) and trigonal Se (space group P3_121).", "Magnetism: no moments survive from a start with parallel spins.", "Band gap (LAK): 2.05 eV, direct, at Γ."]}, "run_times": {"this_calculation": ["The learned potential PET-MAD, first guess at the structure, which DFT may not use (56 atoms): 18 s on 4 vCPUs (AMD EPYC).", "VASP, LAK single point, 2 runs (56 atoms): 17 min (4 k-points, spin-polarised, light settings) and 24 min (12 k-points) on 16 vCPUs.", "The learned potential PET-OMat, finite-difference Hessian to precondition DFT's relaxation (56 atoms): 14 s on 4 vCPUs (Intel Xeon).", "VASP, LAK relaxation (56 atoms, 4 k-points, 8 steps): 82 min on 16 vCPUs (Intel Xeon).", "VASP, LAK single point with band energies (56 atoms, 6 k-points, bands at 46 k-points): 2.3 h on 16 vCPUs (Intel Xeon).", "Together these used 69 vCPU-hours."]}}